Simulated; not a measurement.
{"formula": "CuPdO2", "space_group": "Pmna", "property": "Raman spectrum", "method": {"name": "harmonic modes at Γ, from force constants by displacements in r²SCAN", "program": "Our DFT code, with our own scripts for the modes and their symmetries", "known_error": "In our tests on 11 magnets with a gap, ten of them with a U, half of 62 measured Raman lines were met within 1.2%, and nine in ten within 3.8%."}, "notes": ["Only a few kinds of bond are examined in naming a mode's motion, so it may also stretch others.", "Scattering by magnons is left out.", "The remaining notes are on the crystal's structure and ground state.", "r²SCAN can choose the wrong magnetic order, or give one to a crystal that really has none."], "caution": "The crystal's structure or ground state is in some doubt; see the notes after the results.", "values": {"lines_allowed_by_symmetry": 6, "strongest_line_cm-1": null, "strongest_line_percent_of_area": null, "strongest_line_efficiency_1e-9_per_cm_per_sr": null, "total_efficiency_1e-9_per_cm_per_sr": null, "lines": [{"frequency_cm-1": 342, "symmetry": "B1g", "kinetic_energy_and_motion": "O 100%; stretches Cu–O"}, {"frequency_cm-1": 399, "symmetry": "B2g", "kinetic_energy_and_motion": "O 100%; stretches Pd–O and Cu–O"}, {"frequency_cm-1": 477, "symmetry": "B3g", "kinetic_energy_and_motion": "O 100%; stretches Cu–O"}, {"frequency_cm-1": 487, "symmetry": "Ag", "kinetic_energy_and_motion": "O 100%; stretches Pd–O and Cu–O"}, {"frequency_cm-1": 503, "symmetry": "B1g", "kinetic_energy_and_motion": "O 100%; stretches Pd–O"}, {"frequency_cm-1": 630, "symmetry": "B3g", "kinetic_energy_and_motion": "O 100%; stretches Pd–O"}], "optical_modes_by_where_symmetry_allows_them": {"Raman": "Ag + 2B1g + B2g + 2B3g", "infrared": "5B1u + 4B2u + 3B3u", "neither Raman nor infrared": "3Au"}}, "structure": {"cell": {"a": 5.247, "b": 4.184, "c": 4.214}, "sites": [["Cu", "2a", 0, 0, 0], ["Pd", "2c", 0.5, 0.5, 0], ["O", "4g", 0.25, 0.2333, 0.25]], "relaxed_in": "r²SCAN", "starting_structure": "a calculated one from the Materials Project"}, "ground_state": {"method": "r²SCAN", "program": "our DFT code", "energy_above_hull_meV_per_atom": 0, "magnetic_order": "antiferromagnetic"}, "notes_on_the_results": {"notes": ["The lines' areas aren't calculated. Our DFT code gives a magnet's only in a GGA, and in PBEsol without a U this one has no gap, or almost none.", "A separate calculation of its harmonic spectrum, by frozen waves, found no imaginary mode at its own wavevectors.", "The remaining notes are on the crystal's structure and ground state.", "Only estimates put some other structures of this formula higher, so one may still be lower. They rest partly on a stored DFT result in VASP's r²SCAN, shifted by a fit to the scale of our DFT code's r²SCAN, and partly on a structure that a learned potential relaxed, and DFT didn't.", "Without a U, the gap in r²SCAN of a compound with moments on an open d shell can be several times too narrow."]}, "run_times": {"this_property": ["Our DFT code, r²SCAN finite-difference Γ-point phonons with their ground state (16 atoms, 120 k-points, spin-polarised): 3.4 min on 16 vCPUs (AMD EPYC).", "Our DFT code, PBEsol single point (16 atoms, 48 k-points, spin-polarised): 16 s on 4 vCPUs (Intel Xeon).", "Together these used 56 vCPU-minutes."]}}